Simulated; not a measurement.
{"formula": "Hf4C3P", "space_group": "R-3m", "property": "relaxed structure and formation energy", "method": {"name": "r²SCAN", "program": "dft", "known_error": "On alloys and other crystals with few anions or none in our tests, it missed measured formation enthalpies by 0.05 eV per atom and volumes by 1.5% on average. Its competing phases and elements may have used any of our builds. Put on one zero, their energies agreed within 0.13 meV per atom in nine of ten, but about one magnetic run in fifty ended in another state."}, "notes": ["A learned potential took the relaxation's first steps, and DFT finished it. No distortion of lower symmetry was looked for, except any that an order of spins or orbitals brings, so the crystal may be unstable against one.", "The values with spin–orbit coupling rest on a further run, with no atom moved. All the others leave it out.", "The hull is built from a list of measured and predicted phases of these elements, in the same method. Most of those were relaxed by a learned potential and then loosely by DFT, which in a few left the potential's cell as it was.", "In our tests the cohesive energies of 22 transition metals missed by 0.4 eV per atom on average, and a compound carries its elements' errors in proportion.", "The states at the Fermi level are averaged over about 0.1 eV.", "A label such as Hf1 counts that element's sites, in the structure's order."], "structure": {"cell": {"a": 3.358, "c": 33.846}, "sites": [["Hf", "6c", 0, 0, 0.1146], ["Hf", "6c", 0, 0, 0.3714], ["C", "3a", 0, 0, 0], ["C", "6c", 0, 0, 0.2537], ["P", "3b", 0, 0, 0.5]], "relaxed_in": "r²SCAN", "before_relaxation": {"source": "a calculated one, made by putting other elements into a structure from the Materials Project or the Crystallography Open Database and relaxing it with the learned potential PET-OMat", "space_group": "R-3m", "cell": {"a": 3.357, "c": 33.974}, "sites": [["Hf", "6c", 0, 0, 0.1143], ["Hf", "6c", 0, 0, 0.3713], ["C", "3a", 0, 0, 0], ["C", "6c", 0, 0, 0.254], ["P", "3b", 0, 0, 0.5]]}}, "values": {"formation_energy_eV_per_atom": -1.154, "energy_above_hull_meV_per_atom": 21, "cohesive_energy_eV_per_atom": 7.61, "band_gap_eV": 0.0, "states_at_fermi_level_per_eV_per_atom": 0.13, "unenhanced_sommerfeld_coefficient_mJ_per_K2_per_mol_of_atoms": 0.31, "density_g_per_cm3": 11.77, "volume_Å3_per_atom": 13.77, "magnetic_order": "none", "formation_energy_with_spin_orbit_eV_per_atom": -1.152, "band_gap_with_spin_orbit_eV": 0.0, "states_at_fermi_level_with_spin_orbit_per_eV_per_atom": 0.13, "dimensions_of_bonding": 3, "is_polar": false, "nearest_neighbours_Å": {"Hf–C": 2.27, "Hf–P": 2.62}, "neighbours": {"Hf1": "3 C at 2.27 Å, 3 P at 2.62 Å and 9 Hf (3 at 3.24 and 6 at 3.36 Å) [HfC₃P₃ octahedron, angles 80 to 95°]", "Hf2": "6 C (3 at 2.33 and 3 at 2.40 Å) and 12 Hf (3 at 3.22, 3 at 3.24 and 6 at 3.36 Å) [HfC₆ octahedron]", "C1": "6 Hf at 2.33 Å", "C2": "6 Hf (3 at 2.27 and 3 at 2.40 Å)", "P": "6 Hf at 2.62 Å"}, "lowest_mixture_of_other_formulas": [{"formula": "HfC", "space_group": "Fm-3m", "share_of_atoms": 0.75, "formation_energy_eV_per_atom": -1.086, "structure_is_from": "the Materials Project"}, {"formula": "HfP", "space_group": "P6_3/mmc", "share_of_atoms": 0.25, "formation_energy_eV_per_atom": -1.437, "structure_is_from": "the Materials Project"}], "energy_above_that_mixture_meV_per_atom": 20}, "notes_on_the_results": {"notes": ["Through its 3 C and 3 P, Hf1 shares edges with 12 Hf, and corners with 6 Hf (Hf–C/P–Hf 175 to 180°). Through its 6 C, Hf2 shares edges with 12 Hf, and corners with 6 Hf (Hf–C–Hf 175 to 180°).", "The formation energy is relative to hcp Hf, graphite and black P (measured enthalpies usually start from red P or else from white P, which lies higher).", "The crystal lies 21 meV per atom above another structure of this formula, one from OQMD in space group P6_3/mmc. That structure has a formation energy of −1.174 eV per atom and 13.8 Å³ per atom, and is listed with 16 atoms in its primitive cell. On its own mesh of k-points, that structure's gap is zero in r²SCAN.", "No lower state came from starting with parallel spins."]}, "run_times": {"relaxation_and_ground_state": ["The learned potential PET-MAD, first guess at the structure, which DFT may not use (8 atoms): 16 s on 4 vCPUs (AMD EPYC).", "r²SCAN single point, 5 runs (8 atoms): from 9 s (100 k-points, spin-polarised) to 21 s (1,024 k-points) on 4 vCPUs, summing to 68 s.", "r²SCAN relaxation, 2 runs (8 atoms): 8 s (432 k-points, 6 steps) and 13 s (1,024 k-points, 4 steps) on 16 vCPUs (AMD EPYC).", "r²SCAN single point with band energies (8 atoms, 432 k-points, bands at 208 k-points): 25 s on 4 vCPUs (Intel Xeon).", "r²SCAN single point with density of states (8 atoms, 196 k-points, 1,568-point k-mesh for the density of states): 14 s on 4 vCPUs (AMD EPYC).", "r²SCAN+SOC single point with density of states (8 atoms, 196 k-points, 1,568-point k-mesh for the density of states): 19 s on 16 vCPUs (AMD EPYC).", "Together these used 19 vCPU-minutes."]}}